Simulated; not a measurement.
{"formula": "HgCd2Te2Se", "space_group": "Cmc2_1", "property": "point defect", "of": {"defect": "Se on Te's site"}, "method": {"name": "r²SCAN+rVV10 supercell at one k-point, searched from several starting structures in PBEsol, corrected for its size, and set against HSE06's band edges", "program": "VASP 6.6.1, with our DFT code for the band edges and the permittivity, and pydefect 0.10.1 for the correction"}, "notes": ["Charges from +2 to −2 were calculated, in a supercell of 48 atoms whose images lie 10.8 Å apart. There, at one mean-value k-point, away from Γ, VASP relaxed 15 defect structures with PBEsol, and then, with r²SCAN+rVV10, the best at each charge that the defect held. A relaxation stops, often at its first step in the second functional, once it is predicted to gain under 4 meV more in the first or 8 meV in the second, and that gain is counted. One that runs out of steps may have up to 50 meV left. The size correction (after Kumagai and Oba) uses a static permittivity of 12.6 to 13.7 by axis.", "An electron that might trap itself beside it wasn't sought. Only the nearest neighbours are listed, so longer bonds may be left out.", "The remaining notes are on the crystal's structure and ground state.", "Without spin–orbit coupling, a narrow gap in r²SCAN+rVV10 of a compound of Sb, Te, Hg or Tl can be too wide as well as too narrow.", "With spin–orbit coupling a gap in r²SCAN+rVV10 is usually too narrow, so it needn't be nearer the real one than the gap without."], "caution": "Some of these results are doubtful; see the notes after them.", "structure": {"cell": {"a": 13.528, "b": 7.801, "c": 7.404}, "sites": [["Hg", "4a", 0, 0.1631, 0], ["Cd", "8b", 0.158, 0.3232, 0.4751], ["Te", "8b", 0.1656, 0.3336, 0.8561], ["Se", "4a", 0, 0.1575, 0.361]], "relaxed_in": "r²SCAN+rVV10", "starting_structure": "a calculated one from the Alexandria database"}, "values": {"stable_charges": null, "transition_levels": null, "formation_energy_with_fermi_level_at_valence_band_top_eV": null, "formation_energy_with_fermi_level_in_mid_gap_eV": null}, "ground_state": {"method": "r²SCAN+rVV10", "program": "our DFT code", "energy_above_hull_meV_per_atom": 35, "magnetic_order": "none"}, "notes_on_the_results": {"notes": ["The band edges are HSE06's, by our DFT code, 1.0 eV apart. Aligned by the mean electrostatic potential, HSE06's valence-band top lies 0.22 eV below r²SCAN+rVV10's, and its conduction-band bottom 0.22 eV above r²SCAN+rVV10's, whose gap is 0.57 eV with the supercell's settings. These values leave out spin–orbit coupling, which narrows the ground state's gap by 0.19 eV. Unless it is said below, a deep level stays put while those edges move, so its depth changes by that edge's shift.", "The defect's levels aren't settled, since at a charge of +2 the whole cell rearranged. Started from the same rearrangement, the perfect supercell gains nothing that matters in PBEsol, so the rearrangement is the defect's own, and reaches too far for this cell.", "The study goes on without counting those runs of the defect, so none of the numbers below is settled. That leaves no calculated state at a charge of +2, though one there may be stable. It may lie far lower, so any formation energy below may be far too high, and any charge beyond those that were calculated is a guess. The states that are counted give no level in the gap.", "At a charge of 0, it has 3 Cd at 2.68 Å and 1 Hg at 2.71 Å, where Te had 1 Hg at 2.81 Å and 3 Cd at 2.82 Å.", "Formation energy, not settled: 0.12 eV with the Fermi level in mid-gap (0.12 eV at the valence-band top and 0.12 eV at the conduction-band bottom), under the conditions of growth that favour the defect most, with chemical potentials, counted from the elements at 0 K, of −0.42 eV for Se and 0.00 eV for Te, in equilibrium with solid CdSe from the Materials Project and solid CdTe from the Materials Project. These energies put the crystal 35 meV per atom above its competing phases of other formulas, so it is taken as level with them, which narrows the chemical potentials' range or fixes them.", "At a charge of +2 at least one starting structure didn't settle, or rearranged the whole cell, and is left out.", "These further numbers aren't settled. A state at a charge of +2 isn't counted, since the whole cell rearranged. If it is counted, then by r²SCAN+rVV10's own states, at +2 and 0, the uncounted state at a charge of +2 misses being stable by 1.47 eV."], "on_the_method": {"known_error": "This sort of defect wasn't checked systematically, but donors' levels deeper than 0.1 eV were 0.4 eV from measured ones on average, and anion vacancies' 0.6 eV; formation energies were 0.5 eV off for Schottky and Frenkel pairs, nearly all in halides, and a like calculation of neutral oxygen vacancies was 0.8 eV off."}}, "run_times": {"this_property": ["Our DFT code, r²SCAN single point, 2 runs (12 atoms): 14 s (3×3×3 k-mesh) and 35 s (5×5×5 k-mesh) on 4 vCPUs (AMD EPYC).", "Our DFT code, r²SCAN single point with band energies (12 atoms, 72 k-points, bands at 76 k-points): 23 s on 16 vCPUs (AMD EPYC).", "Our DFT code, r²SCAN single point with band energies (12 atoms, 72 k-points, bands at 4 k-points): 23 s on 4 vCPUs (AMD EPYC).", "Our DFT code, HSE06 single point (12 atoms, 36 k-points): 2.3 min on 16 vCPUs (AMD EPYC).", "Our DFT code, r²SCAN single point with band energies (12 atoms, 60 k-points, bands at 4 k-points): 24 s on 4 vCPUs (AMD EPYC).", "Our DFT code, r²SCAN DFPT Γ-point phonons, permittivity and Born charges with their ground state (12 atoms, 5×5×5 k-mesh, further k-points of its own for the field's response): 3.7 min on 16 vCPUs (AMD EPYC).", "pydefect, finite-size charge corrections, 13 runs: 1 to 2 s each on 4 vCPUs (AMD EPYC), summing to 25 s.", "Its runs, timed or not, include those on the perfect crystal, and any on an element, but not those behind its hull of competing phases."]}}